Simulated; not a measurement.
{"title": "Electromigration barriers: the Si vacancy on NbSi2(11-20)", "crystal": {"formula": "NbSi2", "structure": "C40", "space group": "P6_222 (180)", "r²SCAN conventional cell's edges in Å, and its angles": [4.794, 4.794, 6.582, 90.0, 90.0, 120.0]}, "face": "An ideal cut, bare and relaxed, with no search for a reconstruction or segregation. It has Nb and Si outermost. Of this plane's 2 ideal cuts it's the lowest in r²SCAN, at the exact composition. Those cuts are all between whole layers. A face with only part of its top layer wasn't among them, and can be lower.", "method": "Plane-wave PAW DFT, in a periodic slab of 72 atoms, 8.3 Å thick, with its lowest layers held, about 15 Å of vacuum and a dipole correction, at the perfect crystal's lattice at 0 K, with no spin–orbit coupling or zero-point energy. The learned potential PET-MAD proposed the starting structures, and gives none of the values. Structures and vibrations are r²SCAN's, without spin, with 0.25 eV of Gaussian smearing and k-points about 0.24 Å⁻¹ apart. Energies are single points on an interpolated mesh that is twice as fine, extrapolated from 0.15 eV of smearing to none, each with a search for lower electronic and magnetic states at 0.30 Å⁻¹. PBEsol and RPBE take those structures, scaled to their own volumes of the crystal. The smooth cutoff's middle is 360 eV in r²SCAN and 360 eV in the others. The vibrations of form 2 were run separately, in 3 minutes on an H100, and aren't among its listed runs.", "lab_check": "This method missed its lab check. The main method differed from 11 measured barriers of a metal's own adatom, on faces of Al, Cu, Ir, Rh and W, by 22% on average (9 too high), and gave no value for 1 more. Our limit for passing is 20%. Vacancies, formation energies and compounds' faces are unchecked.", "our_tests": "In r²SCAN, on pure metals, larger slabs moved 47 defects' easiest barriers on average by 5% of their mean size (0.29 eV at most, and 8 by over 10%), their formation energies by 10% (0.22 eV, and 22), and 39 activation energies by 4% (0.28 eV, and 7). Denser k-points moved barriers and activation energies by under 1% on average, and δD's prefactor by up to twofold. Compounds' faces weren't tested so. A search can miss a lower form or route. ", "about": "As this defect travels it carries 1 Si atom the other way. A migration barrier is the highest saddle of the lowest route found on which the defect advances without end, over the lowest form that has the same atoms, which needn't lie on that route. How much it carries depends on its number too, so the activation energy adds its formation energy, with atoms taken from or given to the bulk. That is an effective energy at 300 °C, with the chemical potentials that the bulk's single defects set at the exact composition. δD is its number per area in equilibrium, with its vibrations' entropy, times its diffusion coefficient and an atom's volume, on a terrace with no steps or thermal expansion. Neither δD nor the activation energy is given where it forms for under 0.15 eV in this slab, since a face with so cheap a defect wouldn't stay as it was cut. Rates are from classical harmonic transition-state theory, with the forms in equilibrium with each other, and are poor for barriers under about 0.15 eV. All methods use r²SCAN's vibrations of all the free atoms, in which any mode under 1.0 THz counts as that, but for a saddle's unstable one. Diffusion is that of a walk on the listed hops. A hop with no prefactor of its own takes that of r²SCAN's limiting one, and a form with no vibrations of its own takes the entropy of r²SCAN's lowest. The walk's count of parallel paths can be threefold off. The temperatures stand for a working chip, an accelerated test and the hottest step in making its wiring, at zero pressure. The current's force isn't calculated here. Lengths are in Å, volumes in Å³, charges in e and moments in μB. Directions have three indices. Bader charges are rough, and are left out where the program found their basins unstable. In r²SCAN the Si vacancy on (11-20) rests at 0 K as Si vacancy, Si on Nb's site and Nb on Si's site, which is 0.33 eV lower, and its barrier counts from there.", "search": {"about": "The potential tried hops of near atoms of either element into an empty site, and of two in a chain where one alone fell back. The defect had to stay within about 5 Å across, with at most three further misplaced atoms or empty sites, and no deeper than 1.6 Å. That width left out its displaced neighbours. A second search, from another seed, went on from the first. It sought no saddle over 7 eV. r²SCAN screened the likely hops by single points, and refined the lowest routes by climbing-image elastic bands.", "on the potential": {"forms": 102, "elastic bands": 348}, "in r²SCAN": {"single points": 38, "relaxations": 4, "elastic bands": 7}}, "supercell": [[6.5819, -8.3039, 0.0], [6.5819, 8.3039, 0.0], [0.0, 0.0, 23.0]], "top layers of the clean face, in r²SCAN": {"Si": {"mean Bader charge": -0.45}, "Nb": {"mean Bader charge": 0.88}}, "forms, with energies over each method's lowest": [{"form": 1, "energy, eV": {"r²SCAN": 0.0, "PBEsol": 0.0, "RPBE": 0.0}, "in r²SCAN": {"parts": [{"part": "Si vacancy", "site's depth under the top": 0.1, "neighbours": {"Si": "1 at 2.43, 1 at 2.48, 1 at 2.55, 1 at 2.86, 1 at 2.90, 1 at 3.18", "Nb": "1 at 2.75, 1 at 2.83"}, "neighbours in the perfect cell": {"Si": "1 at 2.50, 1 at 2.52, 1 at 2.56, 1 at 2.87, 1 at 3.12", "Nb": "1 at 2.59, 1 at 2.69, 1 at 2.72"}, "neighbours' mean Bader charges": {"Si": -0.43, "Nb": 0.87}}, {"part": "Si on Nb's site", "site's depth under the top": 0.1, "neighbours": {"Si": "1 at 2.42, 1 at 2.46, 1 at 2.54, 1 at 2.89", "Nb": "1 at 2.75, 1 at 2.82, 1 at 2.95"}, "Bader charge": -0.34}, {"part": "Nb on Si's site", "site's depth under the top": 1.1, "neighbours": {"Si": "1 at 2.48, 1 at 2.59, 1 at 2.63, 1 at 2.66, 1 at 2.75, 1 at 2.86", "Nb": "1 at 2.85"}, "Bader charge": 0.9}], "the parts' distances from each other, from an antisite's lattice site": [2.59, 4.59, 2.59], "other atoms far off any site, with that distance": [["Si", 1.17], ["Nb", 1.12]], "structure": {"elements, in order": "Si16Nb8Si31Nb16", "positions": [[5.4849, 5.4681, 6.5], [5.4849, 2.8358, 6.5], [3.2909, 3.4939, 7.6398], [7.6788, -3.4939, 7.6398], [3.2909, 0.6581, 7.7573], [7.6788, -0.6581, 7.7573], [5.4849, 1.3162, 8.8971], [12.0667, -1.3162, 8.8971], [5.4849, -2.8358, 6.5], [5.4849, -5.4681, 6.5], [9.8727, 3.4939, 7.6398], [7.6788, 4.81, 7.6398], [9.8727, 0.6581, 7.7573], [1.097, -0.6581, 7.7573], [12.0667, 1.3162, 8.8971], [5.4849, -1.3162, 8.8971], [5.4849, 0.0, 6.5], [7.6788, -6.2279, 7.6986], [9.8727, -2.076, 7.6986], [5.4849, 4.1519, 8.8971], [12.0667, 0.0, 6.5], [7.6788, 2.076, 7.6986], [3.2909, -2.076, 7.6986], [5.4849, -4.1519, 8.8971], [9.8567, -0.6732, 9.9789], [1.0976, 0.6689, 9.9951], [9.8565, -3.4775, 10.1091], [7.6796, -4.8194, 10.121], [5.4878, 5.4453, 11.3672], [5.4867, 2.8144, 11.2962], [3.3014, 3.4877, 12.3993], [7.6939, -3.5009, 12.4434], [3.2586, 0.6771, 12.4866], [7.6827, -0.6579, 12.6861], [5.4928, 1.2598, 13.6294], [11.7404, -2.0759, 14.6318], [1.1218, 0.733, 14.9434], [9.8263, -3.538, 14.9009], [7.6885, -4.8981, 14.8622], [3.284, -0.6566, 9.9786], [7.6695, 0.6604, 9.9933], [3.2669, -3.459, 10.0356], [7.6837, 3.4786, 10.1067], [5.489, -2.8947, 11.3254], [5.481, -5.5318, 11.3508], [9.8813, 3.6122, 12.2515], [7.6847, 4.8295, 12.4769], [9.8214, 0.6343, 12.4019], [0.9911, -0.6345, 12.6071], [3.1278, -9.0953, 15.0229], [5.4467, -1.3998, 13.8028], [3.2256, -0.5705, 14.7064], [9.9634, 2.2847, 14.3238], [3.4446, -3.185, 14.8819], [7.9258, 3.5049, 14.7847], [7.6613, -2.0673, 10.1295], [3.2927, 2.0872, 10.0788], [5.4929, -0.051, 11.3192], [7.6909, -6.2223, 12.499], [9.9198, -2.0601, 12.5382], [5.5379, 3.9279, 13.7431], [7.662, -2.2216, 14.7863], [3.2943, 2.0754, 14.7283], [7.6543, 6.2389, 10.121], [9.8779, 2.0763, 10.0725], [12.0422, 0.0108, 11.2364], [7.704, 2.1008, 12.4411], [3.2685, -2.0259, 12.4163], [5.4488, -4.2087, 13.6788], [7.7348, 6.1572, 14.7872], [11.8832, 0.3285, 14.0594]]}}}, {"form": 2, "energy, eV": {"r²SCAN": 0.33, "PBEsol": 0.13, "RPBE": 0.17}, "in r²SCAN": {"parts": [{"part": "Si vacancy", "site's depth under the top": 0.1}], "its vibrations' entropy over form 1's, in k": -0.7}}, {"form": 3, "energy, eV": {"r²SCAN": 0.7, "PBEsol": 0.5, "RPBE": 0.52}, "in r²SCAN": {"parts": [{"part": "Si vacancy", "site's depth under the top": 0.0}]}}, {"form": 4, "energy, eV": {"r²SCAN": 1.01, "PBEsol": 0.92, "RPBE": 0.86}, "in r²SCAN": {"parts": [{"part": "Si vacancy", "site's depth under the top": 1.1}]}}], "hops, with energies likewise": [{"hop": 1, "from form": 2, "to form": 2, "moves": ["Si goes 2.39 Å, from Si's site to Si's site"], "saddle, eV": {"r²SCAN": 0.54, "PBEsol": 0.39, "RPBE": 0.41}}, {"hop": 2, "from form": 3, "to form": 3, "moves": ["Si goes 2.68 Å, from Si's site to Si's site"], "saddle, eV": {"r²SCAN": 1.26, "PBEsol": 1.1, "RPBE": 1.08}}, {"hop": 3, "from form": 4, "to form": 2, "moves": ["Si goes 2.69 Å, from Si's site to Si's site"], "saddle, eV": {"r²SCAN": 1.47, "PBEsol": 1.35, "RPBE": 1.27}}, {"hop": 4, "from form": 2, "to form": 3, "moves": ["Si goes 2.89 Å, from Si's site to Si's site"], "saddle, eV": {"r²SCAN": 1.55, "PBEsol": 1.38, "RPBE": 1.32}, "r²SCAN Vineyard prefactor from form 1, THz": 9.2}, {"hop": 5, "from form": 3, "to form": 4, "moves": ["Si goes 3.13 Å, from Si's site to Si's site"], "saddle, eV": {"r²SCAN": 1.71, "PBEsol": 1.71, "RPBE": 1.57}}, {"hop": 6, "from form": 2, "to form": 2, "moves": ["Si goes 4.6 Å, from Si's site to Si's site"], "saddle, eV": {"r²SCAN": 1.86, "PBEsol": 1.89, "RPBE": 1.69}, "r²SCAN Vineyard prefactor from form 1, THz": 32.0}, {"hop": 7, "from form": 2, "to form": 4, "moves": ["Si goes 3.12 Å, from Si's site to Si's site"], "saddle, eV": {"r²SCAN": 1.94, "PBEsol": 1.93, "RPBE": 1.75}, "r²SCAN Vineyard prefactor from form 1, THz": 3.7}], "directions": {"along [001]": {"the hops in one period of r²SCAN's route, each in some orientation and sense": [6, 1], "limiting hop": {"r²SCAN": 6, "PBEsol": 6, "RPBE": 6}, "migration barrier, eV": {"r²SCAN": 1.86, "PBEsol": 1.89, "RPBE": 1.69, "spread": "0.21 eV, or 11% of their mean size"}, "form 1 isn't on this route, whose barrier from its own lowest form is, in eV": {"r²SCAN": 1.54, "PBEsol": 1.76, "RPBE": 1.52}, "activation energy, with its formation, eV": {"r²SCAN": 3.05, "PBEsol": 3.28, "RPBE": 2.91, "spread": "0.37 eV, or 12% of their mean size"}, "rates": {"r²SCAN unstable mode, i THz": 2.1, "r²SCAN Vineyard prefactor from form 1, in the fixed cell, THz": 32.0, "log10 of the passages over one such saddle each way, per second, over the number of defects in the lowest form": {"100 °C": {"r²SCAN": -11.7, "PBEsol": -12.1, "RPBE": -9.3, "spread": 2.8}, "300 °C": {"r²SCAN": -2.9, "PBEsol": -3.1, "RPBE": -1.3, "spread": 1.8}, "400 °C": {"r²SCAN": -0.5, "PBEsol": -0.7, "RPBE": 0.9, "spread": 1.6}}}, "log10 of the defect's own diffusion coefficient at 300 °C, in cm²/s": {"r²SCAN": -17.5, "PBEsol": -17.8, "RPBE": -16.0}, "log10 of δD, in cm³/s": {"100 °C": {"r²SCAN": -49.2, "PBEsol": -52.4, "RPBE": -47.4, "spread": 5.0}, "300 °C": {"r²SCAN": -34.8, "PBEsol": -36.9, "RPBE": -33.7, "spread": 3.2}, "400 °C": {"r²SCAN": -30.8, "PBEsol": -32.6, "RPBE": -29.8, "spread": 2.8}}, "limiting saddle, in r²SCAN": {"moving atoms": [{"element": "Si", "off the straight line": 0.84, "neighbours": {"Si": "2 at 2.38", "Nb": "2 at 3.10"}, "Bader charge": -0.24}], "structure": {"elements, in order": "Si16Nb8Si31Nb16", "positions": [[5.4849, 5.4681, 6.5], [5.4849, 2.8358, 6.5], [3.2909, 3.4939, 7.6398], [7.6788, -3.4939, 7.6398], [3.2909, 0.6581, 7.7573], [7.6788, -0.6581, 7.7573], [5.4849, 1.3162, 8.8971], [12.0667, -1.3162, 8.8971], [5.4849, -2.8358, 6.5], [5.4849, -5.4681, 6.5], [9.8728, 3.4939, 7.6398], [7.6788, 4.81, 7.6398], [9.8728, 0.6581, 7.7573], [1.097, -0.6581, 7.7573], [12.0667, 1.3162, 8.8971], [5.4849, -1.3162, 8.8971], [5.4849, 0.0, 6.5], [7.6788, -6.2279, 7.6986], [9.8728, -2.076, 7.6986], [5.4849, 4.1519, 8.8971], [12.0667, 0.0, 6.5], [7.6788, 2.076, 7.6986], [3.2909, -2.076, 7.6986], [5.4849, -4.1519, 8.8971], [9.8712, -0.6603, 9.9908], [1.0986, 0.6602, 9.9908], [9.8572, -3.484, 10.1001], [7.6944, -4.8199, 10.1], [5.5039, 5.4404, 11.2935], [5.4736, 2.8433, 11.3254], [3.2888, 3.4994, 12.4151], [7.6809, -3.4995, 12.415], [3.2554, 0.659, 12.514], [7.7144, -0.6589, 12.5139], [5.5173, 1.3767, 13.7867], [12.0814, -1.3923, 13.6251], [-1.0974, -0.0002, 15.5601], [9.8407, -3.5239, 14.8274], [7.7107, -4.7805, 14.8274], [3.2942, -0.6635, 9.9864], [7.6755, 0.6635, 9.9864], [3.2786, -3.4872, 10.0885], [7.6912, 3.4872, 10.0886], [5.4961, -2.8433, 11.3253], [5.4659, -5.4405, 11.2934], [9.8619, 3.4844, 12.4496], [7.6897, 4.8194, 12.4498], [9.895, 0.6631, 12.571], [1.0748, -0.6629, 12.571], [5.4705, -6.9116, 13.6253], [5.4524, -1.3767, 13.7868], [3.2104, -0.6011, 14.6801], [7.7597, 0.6008, 14.6798], [3.227, -3.5003, 14.8438], [7.7429, 3.5005, 14.844], [7.6735, -2.0718, 10.0852], [3.2963, 2.0718, 10.0852], [5.4848, -0.0001, 11.3279], [7.6806, -6.1974, 12.4602], [9.8711, -2.1064, 12.4606], [5.4791, 4.1543, 13.6713], [7.7858, -2.057, 14.698], [3.1837, 2.0568, 14.6981], [7.6825, 6.2325, 10.1002], [9.8691, 2.0713, 10.1002], [12.0667, 0.0, 11.2735], [7.6914, 2.0682, 12.4532], [3.2784, -2.0682, 12.453], [5.4907, -4.1543, 13.6712], [7.6619, 6.2315, 14.81], [9.8898, 2.0724, 14.8099]]}}}, "across [001]": {"the hops in one period of r²SCAN's route, each in some orientation and sense": [4, 2, 4, 1], "limiting hop": {"r²SCAN": 4, "PBEsol": 4, "RPBE": 4}, "migration barrier, eV": {"r²SCAN": 1.55, "PBEsol": 1.38, "RPBE": 1.32, "spread": "0.22 eV, or 16% of their mean size"}, "form 1 isn't on this route, whose barrier from its own lowest form is, in eV": {"r²SCAN": 1.22, "PBEsol": 1.24, "RPBE": 1.16}, "activation energy, with its formation, eV": {"r²SCAN": 2.73, "PBEsol": 2.77, "RPBE": 2.55, "spread": "0.22 eV, or 8% of their mean size"}, "rates": {"r²SCAN unstable mode, i THz": 4.0, "r²SCAN Vineyard prefactor from form 1, in the fixed cell, THz": 9.2, "log10 of the passages over one such saddle each way, per second, over the number of defects in the lowest form": {"100 °C": {"r²SCAN": -7.9, "PBEsol": -5.7, "RPBE": -4.9, "spread": 3.0}, "300 °C": {"r²SCAN": -0.6, "PBEsol": 0.8, "RPBE": 1.3, "spread": 1.9}, "400 °C": {"r²SCAN": 1.4, "PBEsol": 2.6, "RPBE": 3.0, "spread": 1.6}}}, "log10 of the defect's own diffusion coefficient at 300 °C, in cm²/s": {"r²SCAN": -15.4, "PBEsol": -13.9, "RPBE": -13.5}, "log10 of δD, in cm³/s": {"100 °C": {"r²SCAN": -45.5, "PBEsol": -46.1, "RPBE": -43.2, "spread": 2.9}, "300 °C": {"r²SCAN": -32.7, "PBEsol": -33.1, "RPBE": -31.1, "spread": 2.0}, "400 °C": {"r²SCAN": -29.1, "PBEsol": -29.4, "RPBE": -27.8, "spread": 1.6}}, "limiting saddle, in r²SCAN": {"moving atoms": [{"element": "Si", "off the straight line": 0.43, "neighbours": {"Si": "1 at 2.32", "Nb": "1 at 2.49, 1 at 2.62"}, "Bader charge": -0.53}], "structure": {"elements, in order": "Si16Nb8Si31Nb16", "positions": [[5.4849, 5.4681, 6.5], [5.4849, 2.8358, 6.5], [3.2909, 3.4939, 7.6398], [7.6788, -3.4939, 7.6398], [3.2909, 0.6581, 7.7573], [7.6788, -0.6581, 7.7573], [5.4849, 1.3162, 8.8971], [12.0667, -1.3162, 8.8971], [5.4849, -2.8358, 6.5], [5.4849, -5.4681, 6.5], [9.8728, 3.4939, 7.6398], [7.6788, 4.81, 7.6398], [9.8728, 0.6581, 7.7573], [1.097, -0.6581, 7.7573], [12.0667, 1.3162, 8.8971], [5.4849, -1.3162, 8.8971], [5.4849, 0.0, 6.5], [7.6788, -6.2279, 7.6986], [9.8728, -2.076, 7.6986], [5.4849, 4.1519, 8.8971], [12.0667, 0.0, 6.5], [7.6788, 2.076, 7.6986], [3.2909, -2.076, 7.6986], [5.4849, -4.1519, 8.8971], [9.8697, -0.6528, 9.9737], [1.0958, 0.6622, 9.9814], [9.8558, -3.4979, 10.0854], [7.6932, -4.8213, 10.0814], [5.5017, 5.4471, 11.2994], [5.4628, 2.8524, 11.3365], [3.2801, 3.5198, 12.4788], [7.6971, -3.5059, 12.4256], [3.3167, 0.6927, 12.557], [7.6904, -0.6932, 12.5335], [5.5333, 1.3974, 13.7944], [12.1103, -1.3562, 13.6326], [1.0822, 0.6455, 14.7379], [10.2406, -1.7426, 14.9482], [7.5946, -4.9288, 14.8398], [3.3027, -0.6578, 9.9895], [7.6702, 0.6637, 9.9921], [3.2816, -3.4855, 10.0992], [7.6928, 3.485, 10.0869], [5.4987, -2.844, 11.3212], [5.4656, -5.4558, 11.3205], [9.8475, 3.4908, 12.43], [7.6861, 4.8146, 12.4299], [9.8735, 0.659, 12.5836], [1.1319, -0.6265, 12.5036], [5.4983, -6.9024, 13.7407], [5.5061, -1.3814, 13.7736], [3.3017, -0.5482, 14.7729], [7.756, 0.5337, 14.7024], [3.2469, -3.5103, 14.8567], [7.7036, 3.4924, 14.8686], [7.6774, -2.0806, 10.0855], [3.2969, 2.0801, 10.0983], [5.491, 0.0045, 11.3331], [7.6872, -6.2367, 12.438], [9.8578, -2.0738, 12.3822], [5.5134, 4.1906, 13.6647], [7.8005, -2.173, 14.7323], [3.2052, 2.1139, 14.7628], [7.6833, 6.2271, 10.0921], [9.8746, 2.0698, 10.1038], [12.0489, 0.006, 11.3069], [7.6773, 2.0792, 12.4708], [3.2889, -2.0566, 12.4876], [5.4613, -4.1559, 13.6644], [7.753, 6.2532, 14.7518], [9.7928, 2.1027, 14.7613]]}}}}, "for reference, copper's vacancy on (111), calculated alike": {"migration barrier, eV": {"r²SCAN": 0.74, "PBEsol": 0.75, "RPBE": 0.63}, "activation energy, with its formation, eV": {"r²SCAN": 1.61, "PBEsol": 1.68, "RPBE": 1.35}}, "doubts": ["Some of these results are doubtful; see the notes after them."], "notes_on_the_results": {"doubts": ["In r²SCAN the Si adatom on (11-20) forms for under 0.15 eV, so in equilibrium this face wouldn't stay as it was cut."]}, "run_times": ["r²SCAN relaxation of the crystal, and its stresses in each functional, in the DFT code (9 atoms): 58 s on 16 vCPUs (AMD EPYC).", "r²SCAN relaxation of the clean face in the DFT code (36 atoms): 27 s on 16 vCPUs (AMD EPYC).", "r²SCAN relaxation, 5 runs (71 to 72 atoms): 9 to 17 s each on one H100.", "r²SCAN single point, with a search for lower electronic states, in the DFT code, 12 runs (71 to 72 atoms): 17 to 28 s each on one H100.", "PBEsol single point, with a search for lower electronic states, in the DFT code, 12 runs (71 to 72 atoms): 12 to 18 s each on one H100.", "RPBE single point, with a search for lower electronic states, in the DFT code, 12 runs (71 to 72 atoms): 13 to 19 s each on one H100.", "r²SCAN vibrations in the DFT code (72 atoms): 55 s on one H100.", "search for forms and paths on a learned potential (71 atoms): 2,441 s on 16 vCPUs (AMD EPYC).", "r²SCAN single points on proposed structures in the DFT code, 8 runs (71 atoms): 8 to 22 s each on one H100.", "r²SCAN climbing-image elastic band in the DFT code, 7 runs (71 atoms): 21 to 45 s each on one H100.", "r²SCAN vibrations, for some of the atoms, in the DFT code, 11 runs (71 atoms): 48 to 86 s each on one H100.", "search for forms and paths on a learned potential (71 atoms): 1,169 s on 32 vCPUs (AMD EPYC)."]}